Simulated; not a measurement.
{"formula": "MgNb2O6", "space_group": "P4_2/mnm", "property": "Seebeck coefficient against doping and temperature", "of": {"carriers": "holes"}, "method": {"name": "Boltzmann equation at a constant relaxation time, on HSE06's bands with spin–orbit coupling, as our own script fitted them to its levels and r²SCAN's", "program": "The DFT code and BoltzTraP2 26.3.1", "known_error": "In our only tests with gaps over 1 eV in r²SCAN, on three oxides and TiCoSb, whose gaps reach 2.2 eV, it fell short of all 14 measured coefficients, typically by a third. Our checks add no k-points between the lines that a note describes, so a value can occasionally be off by several times what they show, above all where many bands cross near an edge, as in a supercell."}, "notes": ["Each mass is that of one parabolic band with as many holes and the same conductivity or Seebeck coefficient.", "The values without an axis are for grains of all orientations side by side.", "While one sign of carrier conducts, the coefficient depends on how the relaxation time changes with energy, and not on its length. The second set of values has scattering in proportion to the density of states, which in doped crystals missed measurements by more, nearly always falling short, and sometimes had the wrong sign.", "The highest power factor is sought among the dopings of 10¹⁷ to 10²¹ per cm³ that give the coefficient the carriers' own sign, and leave the Fermi level within 0.5 eV of the gap.", "Doping only moves the Fermi level in the static crystal's bands, which is crude at 10²¹ per cm³. Phonon drag and polarons are left out, and whether the crystal can be so doped or so heated isn't calculated.", "The remaining notes are on the crystal's structure and ground state.", "The gap in r²SCAN is typically 20 to 30% too narrow, by our tests."], "structure": {"cell": {"a": 4.728, "c": 9.184}, "sites": [["Mg", "2a", 0, 0, 0], ["Nb", "4e", 0, 0, 0.3322], ["O", "4f", 0.3107, 0.3107, 0], ["O", "8j", 0.298, 0.298, 0.3247]], "relaxed_in": "r²SCAN", "starting_structure": "a guess, made by putting other elements into another crystal's structure, and relaxing or resizing it with learned potentials"}, "values": {"net_doping_per_cm3": [1e+18, 1e+19, 1e+20, 1e+21], "seebeck_coefficient_microvolt_per_K": {"300 K": [574, 377, 188, 54], "600 K": [663, 465, 270, 102], "900 K": [715, 517, 321, 141]}, "seebeck_coefficient_with_scattering_by_density_of_states_microvolt_per_K": {"300 K": [530, 334, 150, 29], "600 K": [616, 418, 225, 63], "900 K": [664, 466, 270, 92]}, "seebeck_coefficient_by_axis_microvolt_per_K": {"a": {"300 K": [574, 376, 188, 54], "600 K": [662, 464, 270, 102], "900 K": [715, 517, 321, 142]}, "c": {"300 K": [null, null, 190, null], "600 K": [665, 467, 272, null], "900 K": [716, 518, 321, 140]}}, "conductivity_over_relaxation_time_1e18_per_ohm_m_s": {"300 K": [0.015, 0.15, 1.5, 14], "600 K": [0.015, 0.15, 1.5, 14], "900 K": [0.014, 0.14, 1.4, 13]}, "conductivity_over_relaxation_time_by_axis_1e18_per_ohm_m_s": {"a": {"300 K": [0.017, 0.17, 1.7, 16], "600 K": [0.016, 0.16, 1.6, 15], "900 K": [0.015, 0.15, 1.5, 14]}, "c": {"300 K": [null, null, 1.2, null], "600 K": [0.012, 0.12, 1.2, null], "900 K": [0.011, 0.11, 1.1, 11]}}, "fermi_level_below_the_valence_band_top_eV": {"300 K": [-0.11, -0.05, 0.02, 0.19], "600 K": [-0.27, -0.15, -0.02, 0.17], "900 K": [-0.45, -0.28, -0.09, 0.15]}, "conductivity_mass_in_electron_masses": {"300 K": [1.9, 1.9, 1.9, 2.0], "600 K": [1.9, 1.9, 1.9, 2.0], "900 K": [2.0, 2.0, 2.0, 2.2]}, "seebeck_mass_in_electron_masses": {"300 K": [1.9, 1.9, 1.9, 1.8], "600 K": [1.9, 1.9, 1.9, 1.9], "900 K": [1.9, 1.9, 1.9, 1.9]}, "highest_power_factor_over_relaxation_time_1e10_W_per_m_K2_s": {"300 K": 5.8, "600 K": 15, "900 K": 26}, "doping_at_that_power_factor_per_cm3": {"300 K": 2e+20, "600 K": 5e+20, "900 K": 9e+20}, "seebeck_coefficient_at_that_power_factor_microvolt_per_K": {"300 K": 131, "600 K": 141, "900 K": 146}, "gap_of_these_bands_eV": 3.58}, "ground_state": {"method": "r²SCAN", "program": "dft", "energy_above_hull_meV_per_atom": 36, "magnetic_order": "none"}, "notes_on_the_results": {"notes": ["The bands are r²SCAN's, corrected by a fit to HSE06's own levels at 36 k-points. Near the edges the fit misses a point that is left out of it by about 1 meV, on average.", "The bands have a gap of 3.58 eV, against a gap of 2.62 eV in r²SCAN with spin–orbit coupling.", "Within 0.3 eV of their top, the valence bands have maxima at Γ (one valley).", "The sums count the calculated bands' states within 1.2 eV of the band edges, with BoltzTraP2's limit on the Fermi function's argument (fd._FD_XMAX) set to 60. For the second set, our script finds the mean squared velocity at each energy in bins of 0.005 meV, on up to eight randomly shifted k-meshes.", "BoltzTraP2 interpolated the bands from 277 k-points that symmetry leaves distinct, and misses further points near the edges by about 1 meV. The crystal's lattice planes lie up to 9.2 Å apart, so each k-point near a band edge was put on a line of 12 across the zone, at right angles to those planes. As a check, the sums were repeated with lines of half as many, and with a Fourier series that is smoother from one line to the next, each time with other random shifts. That changes the given tables of Seebeck coefficients and conductivities by 5% or less, with a coefficient's size taken as at least 86 μV/K and at most 500. Any that it changes by over 5%, or doesn't give, is null, as is an axis's coefficient wherever its conductivity is. So is any mass or power factor that rests on one, or itself changes by over 10%, or whose best doping isn't settled.", "The remaining notes are on the crystal's structure and ground state.", "The crystal lies 36 meV per atom above another structure of this formula, a measured one (COD 9012222) in space group Pbcn."]}, "run_times": {"this_property": ["r²SCAN+SOC single point with band energies, 4 runs (18 atoms, 75 k-points): from 9 s (bands at 6 k-points) to 33 s (bands at 88 k-points) on 16 vCPUs (AMD EPYC), summing to 66 s.", "Gaussian-process model of a hybrid's correction to the bands, 3 runs: 1 s each on 4 vCPUs (AMD EPYC), summing to 3 s.", "HSE06+SOC single point with band energies, 2 runs (18 atoms, 18 k-points, light settings): 74 s (bands at 12 k-points) and 1.7 min (bands at 18 k-points) on 16 vCPUs (AMD EPYC).", "r²SCAN+SOC single point with band energies, 2 runs (18 atoms, 75 k-points): 26 s (bands at 92 k-points) and 29 s (bands at 93 k-points) on 16 vCPUs (Intel Xeon).", "BoltzTraP2, band interpolation and Boltzmann transport, 3 runs (18 atoms, 14 bands): from 28 s (160 irreducible k-points) to 31 s (277 irreducible k-points) on 4 vCPUs (AMD EPYC), summing to 89 s.", "BoltzTraP2, band interpolation and search for valleys (18 atoms, 14 bands, 98 irreducible k-points): 3 s on 4 vCPUs (AMD EPYC).", "Together these used 86 vCPU-minutes."]}}